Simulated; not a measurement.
{"material": "amorphous SiO₂/largely crystalline HfO₂ with an oxide layer of 75% Yb and 25% Be", "family": "dipole layers between amorphous silica and largely crystalline hafnia", "design": {"dopant": "Be", "codopant": "Yb", "share": 75}, "added_cations_1e14_per_cm2": {"Be": 1.81, "Yb": 5.44}, "method": "Learned potentials made this structure. NEP89 quenched the two films, and PET-MAD relaxed them, and then, with every mass set to 25 u, melted the middle of the stack at 5000 K, held it at 3200 K for 4.5 ps, cooled it to 1400 K in 9 ps and then to 100 K, and relaxed it. r²SCAN in VASP at 420 eV (PAW, Γ point, dipole correction) then relaxed it for up to 12 steps, towards 0.12 eV/Å. Atoms tagged 0 stayed where the potentials put them, and those tagged 2 moved as one body. A threshold shift is the vacuum step of a blank, which is the same stack with a layer of HfO₂, less this stack's. The learned potential is poor for open 4f shells, so it melted Lu in place of Yb, and only the DFT relaxation tells the two apart. There Yb is trivalent, with its 4f electrons held in the core, so their levels are left out of the gap. Our DFT code has no PAW file of Eu, Gd or Yb with 4f in the core, so VASP calculated these cells. The undoped ones are our DFT code's.", "check_against_measurements": "This method missed its check: for six elements, differences between mean shifts were 0.32 V off, where 0.25 was allowed and predicting no change gives 0.44. That supports a large change's direction, and not its size. The other quantities are unchecked. No measured shift was compared for Be. No measured shift was compared for Yb.", "limits": "There is no silicon channel, gate metal or fixed charge, and the layer was put at the interface by hand. The potentials have no explicit long-range electrostatics. PET-MAD's energies favour large dipoles more than r²SCAN's do, so it probably exaggerates differences between layers. The slab's free faces can set its gap. The melt's height is fixed by an assumed volume for each oxide, which the added thickness mostly repeats.", "note": "This is one small glass. Its step scatters from glass to glass by 0.6 to 1.2 V, depending on the layer, so only the mean of many is a prediction. A state's shares are of its weight inside VASP's PAW spheres, and another division would give other shares.", "zero_of_the_shifts": "The blank only adds HfO₂ to HfO₂, which should shift nothing, yet its vacuum step lies 0.26 ± 0.05 V from that of the stack with no layer, for an unknown cause. So the zero of these shifts is unsure by about that much, and those from the blank were mostly more negative than the measured ones.", "threshold_shift_of_all_cells_V": {"mean": -0.31, "standard_error": 0.082, "cells": 125, "mean_from_the_stack_with_no_layer": -0.051}, "r2SCAN": {"vacuum_step_hafnia_less_silica_eV": -1.966, "slab_gap_eV": 4.199, "highest_filled_state_shares": {"Si": 0.01, "O": 0.92, "Hf": 0.01, "Yb": 0.05, "Be": 0.0}, "lowest_empty_state_shares": {"Si": 0.0, "O": 0.14, "Hf": 0.85, "Yb": 0.01, "Be": 0.0}, "threshold_shift_V": 0.033, "largest_force_left_eV_per_angstrom": 0.223, "dopants": {"Be": {"effective_coordination_number": 2.92, "oxygen_bond_angstrom": 1.53, "share_of_its_oxygens_on_Si": 0.5, "share_of_its_oxygens_on_Hf": 0.5}, "Yb": {"effective_coordination_number": 4.64, "oxygen_bond_angstrom": 2.178, "share_of_its_oxygens_on_Si": 0.58, "share_of_its_oxygens_on_Hf": 0.5}}, "Si_O_Si_bridges": 37, "oxygens_on_one_Si": 22, "O_O_bonds": 0}, "structure_from_the_learned_potentials": {"cell_angstrom": [10.5, 10.5, 29.0], "elements": "Si O O O O Si Si O O O Si O Si O O Si Si O Si Si O O O O O O O Si O O Si O O O O O O O Si O Si Si O O Si O Si O O O O Si O O O O Si O O O Si O O Si O O Si O O Si Si Si O Hf Hf O O O O O O O O Hf O Hf O O O O O Hf O Hf O Hf O O O O O Hf Hf O O Hf Hf O O O O O Hf Hf O O O O Hf Hf O O O O Hf Hf O O O O Hf Hf O O Hf Hf O Hf Hf O O O Hf O O O Yb Yb O Yb O O Yb O O O Be O O Yb Yb O Be", "tags": "0000010110110111001010101011001011000011011001010110110111100001101001002212221211111122212121211221211122121112221111221221121112222221122122111111111111111111111", "positions_angstrom": [[2.89, 8.423, 6.065], [7.888, 6.806, 6.413], [8.286, 2.009, 7.391], [9.665, 8.575, 5.917], [4.387, 8.602, 5.489], [6.498, 7.376, 11.447], [6.776, 9.222, 8.946], [4.254, 3.957, 9.724], [6.142, 5.282, 15.552], [8.072, 8.752, 8.082], [0.445, 8.349, 11.018], [9.536, 4.521, 11.001], [1.938, 3.24, 7.132], [8.789, 5.428, 16.048], [5.572, 0.087, 14.981], [9.092, 5.934, 10.204], [1.843, 8.073, 8.606], [3.144, 2.26, 6.652], [7.345, 5.253, 16.647], [1.388, 6.0, 6.606], [5.985, 2.246, 10.862], [4.971, 0.527, 5.899], [2.2, 0.923, 13.325], [1.742, 9.541, 5.707], [7.755, 6.446, 10.946], [8.966, 5.626, 8.601], [10.279, 6.933, 10.566], [9.268, 8.762, 16.893], [0.643, 9.047, 8.065], [0.4, 2.81, 6.827], [10.232, 0.584, 10.375], [2.182, 4.626, 6.369], [3.792, 10.32, 11.759], [0.511, 2.989, 12.585], [7.006, 9.18, 5.654], [5.868, 2.868, 6.344], [1.496, 6.551, 8.138], [10.315, 5.756, 6.309], [2.571, 0.934, 11.735], [7.054, 0.02, 9.813], [8.16, 8.385, 6.488], [5.992, 4.142, 14.341], [5.338, 6.42, 11.93], [10.125, 0.452, 6.437], [8.85, 5.644, 6.977], [3.007, 2.347, 11.093], [0.329, 9.528, 6.527], [1.9, 8.274, 10.186], [4.987, 1.571, 8.403], [9.206, 1.396, 11.27], [1.291, 0.523, 10.87], [9.874, 1.693, 7.408], [9.907, 9.477, 10.464], [1.95, 4.023, 15.037], [2.157, 7.042, 5.629], [8.946, 8.414, 15.372], [6.644, 1.31, 14.724], [1.796, 4.679, 11.049], [6.977, 6.342, 17.789], [5.635, 9.435, 7.819], [4.702, 1.822, 6.81], [6.578, 3.609, 8.705], [3.113, 8.473, 7.682], [0.437, 4.464, 11.976], [7.229, 4.052, 13.379], [1.97, 3.516, 8.716], [2.711, 3.647, 10.155], [10.328, 1.296, 8.893], [8.047, 4.34, 6.513], [5.392, 2.8, 9.468], [7.188, 3.207, 7.235], [5.518, 9.542, 6.206], [3.608, 2.084, 21.683], [0.107, 0.613, 23.076], [1.814, 7.477, 17.932], [7.103, 2.083, 21.688], [5.352, 4.571, 23.453], [5.358, 7.012, 23.504], [5.761, 8.69, 19.682], [5.359, 9.82, 23.449], [7.933, 0.91, 15.593], [3.486, 8.752, 17.925], [8.93, 8.644, 19.876], [2.055, 2.282, 17.861], [3.636, 3.72, 17.725], [0.012, 4.489, 19.424], [0.104, 4.611, 21.496], [0.102, 7.335, 21.691], [0.113, 9.862, 21.492], [10.08, 7.586, 17.746], [1.86, 9.818, 23.447], [5.247, 7.529, 18.187], [3.605, 4.612, 21.497], [3.505, 4.922, 19.354], [0.105, 2.086, 21.69], [7.166, 4.901, 19.481], [1.556, 0.904, 19.096], [3.606, 7.332, 21.693], [8.853, 4.571, 23.452], [8.749, 3.517, 19.886], [7.11, 7.331, 21.685], [0.059, 5.083, 15.173], [4.097, 9.918, 16.4], [1.397, 8.53, 19.62], [1.86, 1.759, 23.499], [3.608, 0.613, 23.074], [5.41, 2.527, 17.812], [8.852, 7.015, 23.511], [6.925, 1.267, 13.129], [6.196, 0.861, 18.327], [0.857, 8.484, 12.542], [3.612, 9.857, 21.493], [7.106, 5.865, 23.08], [8.854, 3.201, 21.978], [5.43, 3.373, 19.667], [3.487, 6.917, 13.836], [3.634, 6.296, 17.654], [8.959, 0.768, 19.08], [7.105, 0.615, 23.079], [8.855, 8.451, 21.976], [3.832, 1.31, 17.164], [1.853, 4.567, 23.452], [8.86, 9.824, 23.444], [10.261, 10.008, 17.252], [1.182, 2.33, 14.389], [1.855, 8.448, 21.976], [1.936, 3.474, 19.806], [5.291, 5.937, 19.61], [0.214, 3.351, 17.8], [5.353, 1.764, 23.506], [5.355, 3.203, 21.978], [5.359, 8.449, 21.977], [1.849, 7.01, 23.505], [7.106, 9.861, 21.495], [0.101, 5.863, 23.081], [7.336, 10.053, 19.303], [1.372, 6.361, 16.144], [1.856, 3.201, 21.976], [3.603, 5.863, 23.083], [9.942, 3.107, 15.124], [8.854, 1.764, 23.505], [7.107, 4.609, 21.497], [0.152, 10.129, 19.404], [4.546, 4.594, 13.794], [7.105, 3.866, 17.567], [2.7, 9.375, 15.282], [2.71, 8.848, 13.293], [9.526, 1.65, 16.876], [0.211, 5.474, 13.237], [7.865, 2.844, 11.772], [7.792, 9.07, 17.568], [1.161, 1.472, 16.232], [5.976, 0.058, 11.556], [5.48, 8.296, 16.269], [6.112, 8.221, 10.09], [8.994, 5.932, 19.451], [9.285, 7.37, 19.076], [5.906, 2.712, 15.27], [1.624, 5.886, 19.148], [6.991, 8.864, 14.863], [3.322, 5.606, 15.505], [6.726, 8.559, 12.628], [4.414, 6.004, 13.014]]}, "structure_after_r2SCAN": {"cell_angstrom": [10.5, 10.5, 29.0], "elements": "Si O O O O Si Si O O O Si O Si O O Si Si O Si Si O O O O O O O Si O O Si O O O O O O O Si O Si Si O O Si O Si O O O O Si O O O O Si O O O Si O O Si O O Si O O Si Si Si O Hf Hf O O O O O O O O Hf O Hf O O O O O Hf O Hf O Hf O O O O O Hf Hf O O Hf Hf O O O O O Hf Hf O O O O Hf Hf O O O O Hf Hf O O O O Hf Hf O O Hf Hf O Hf Hf O O O Hf O O O Yb Yb O Yb O O Yb O O O Be O O Yb Yb O Be", "tags": "0000010110110111001010101011001011000011011001010110110111100001101001002212221211111122212121211221211122121112221111221221121112222221122122111111111111111111111", "positions_angstrom": [[2.89, 8.423, 6.065], [7.888, 6.806, 6.413], [8.286, 2.009, 7.391], [9.665, 8.575, 5.917], [4.387, 8.602, 5.489], [6.454, 7.308, 11.329], [6.776, 9.222, 8.946], [4.277, 3.974, 9.694], [6.067, 5.302, 15.217], [8.072, 8.752, 8.082], [0.431, 8.333, 11.006], [9.584, 4.506, 10.943], [1.938, 3.24, 7.132], [8.76, 5.507, 15.571], [5.595, 0.096, 14.748], [9.099, 5.923, 10.187], [1.843, 8.073, 8.606], [3.144, 2.26, 6.652], [7.349, 5.286, 16.228], [1.388, 6.0, 6.606], [5.97, 2.208, 10.832], [4.971, 0.527, 5.899], [2.236, 0.812, 13.225], [1.742, 9.541, 5.707], [7.756, 6.403, 10.929], [8.966, 5.626, 8.601], [10.28, 6.91, 10.584], [9.348, 8.893, 16.486], [0.643, 9.047, 8.065], [0.4, 2.81, 6.827], [10.259, 0.545, 10.344], [2.182, 4.626, 6.369], [3.822, 10.263, 11.654], [0.655, 2.954, 12.34], [7.006, 9.18, 5.654], [5.868, 2.868, 6.344], [1.496, 6.551, 8.138], [10.315, 5.756, 6.309], [2.61, 0.876, 11.626], [7.088, 0.003, 9.822], [8.16, 8.385, 6.488], [5.909, 4.126, 14.03], [5.272, 6.338, 11.705], [10.125, 0.452, 6.437], [8.85, 5.644, 6.977], [3.033, 2.316, 11.026], [0.329, 9.528, 6.527], [1.892, 8.25, 10.195], [4.987, 1.571, 8.403], [9.277, 1.349, 11.289], [1.334, 0.452, 10.771], [9.874, 1.693, 7.408], [9.9, 9.447, 10.424], [2.033, 3.887, 14.946], [2.157, 7.042, 5.629], [9.038, 8.603, 14.956], [6.654, 1.348, 14.555], [1.889, 4.749, 10.995], [7.05, 6.379, 17.383], [5.635, 9.435, 7.819], [4.702, 1.822, 6.81], [6.578, 3.609, 8.705], [3.113, 8.473, 7.682], [0.514, 4.473, 11.872], [7.184, 4.04, 13.127], [1.97, 3.516, 8.716], [2.745, 3.652, 10.125], [10.328, 1.296, 8.893], [8.047, 4.34, 6.513], [5.386, 2.797, 9.454], [7.188, 3.207, 7.235], [5.518, 9.542, 6.206], [3.745, 2.225, 21.244], [0.245, 0.755, 22.637], [1.964, 7.669, 17.494], [7.241, 2.225, 21.248], [5.49, 4.712, 23.014], [5.496, 7.154, 23.064], [5.91, 8.761, 19.353], [5.497, 9.962, 23.01], [7.884, 1.121, 15.534], [3.688, 8.879, 17.799], [9.046, 8.782, 19.452], [2.13, 2.5, 17.378], [3.792, 3.897, 17.297], [0.154, 4.725, 19.001], [0.242, 4.753, 21.056], [0.239, 7.476, 21.251], [0.25, 10.004, 21.052], [10.187, 7.715, 17.304], [1.998, 9.959, 23.008], [5.374, 7.592, 17.882], [3.742, 4.754, 21.058], [3.596, 5.076, 18.95], [0.243, 2.228, 21.25], [7.302, 4.978, 19.052], [1.452, 1.217, 18.644], [3.743, 7.474, 21.254], [8.991, 4.712, 23.012], [8.927, 3.666, 19.434], [7.247, 7.472, 21.245], [0.134, 5.0, 15.124], [4.158, 9.98, 16.24], [1.46, 8.731, 19.141], [1.997, 1.901, 23.06], [3.746, 0.755, 22.635], [5.481, 2.59, 17.446], [8.989, 7.157, 23.071], [7.028, 1.256, 12.995], [6.143, 0.85, 17.928], [0.799, 8.493, 12.54], [3.749, 9.999, 21.053], [7.243, 6.006, 22.641], [8.991, 3.342, 21.539], [5.575, 3.451, 19.268], [3.485, 6.889, 13.632], [3.738, 6.452, 17.321], [8.965, 0.906, 18.739], [7.242, 0.757, 22.639], [8.993, 8.592, 21.536], [3.84, 1.433, 16.834], [1.991, 4.709, 23.012], [8.997, 9.965, 23.004], [10.258, 10.169, 16.912], [1.191, 2.298, 14.142], [1.992, 8.59, 21.536], [2.045, 3.657, 19.35], [5.42, 6.004, 19.238], [0.332, 3.777, 17.237], [5.491, 1.906, 23.066], [5.492, 3.344, 21.539], [5.496, 8.59, 21.537], [1.987, 7.151, 23.066], [7.244, 10.002, 21.056], [0.238, 6.005, 22.642], [7.406, 10.148, 18.894], [1.485, 6.333, 15.907], [1.994, 3.343, 21.536], [3.74, 6.004, 22.644], [9.946, 3.068, 14.804], [8.991, 1.905, 23.066], [7.244, 4.75, 21.057], [0.208, 10.303, 18.997], [4.454, 4.521, 13.487], [7.206, 3.898, 17.158], [2.679, 9.194, 15.339], [2.669, 8.823, 13.247], [9.55, 1.814, 16.642], [0.317, 5.396, 13.189], [7.913, 2.821, 11.593], [7.843, 9.105, 17.171], [1.148, 1.513, 15.985], [5.968, 0.042, 11.52], [5.488, 8.342, 15.992], [6.107, 8.167, 9.994], [9.098, 6.089, 19.02], [9.398, 7.52, 18.637], [5.818, 2.731, 15.008], [1.75, 6.103, 18.795], [7.014, 8.852, 14.625], [3.392, 5.535, 15.29], [6.652, 8.488, 12.508], [4.315, 5.954, 12.754]]}, "run_times": ["melt and quench of 2 cells with the learned potential PET-MAD, 64 runs (163 atoms): 3,358 to 9,322 s each on 4 vCPUs (AMD EPYC).", "r²SCAN relaxation in VASP, 128 runs (163 atoms): 1,114 to 22,033 s each on 16 vCPUs (AMD EPYC, Intel Xeon).", "HSE06 single point in VASP, 4 runs (163 atoms): 1,211 to 2,397 s each on 16 vCPUs (AMD EPYC, Intel Xeon)."]}